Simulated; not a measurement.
{"formula": "RbMgScCl6", "space_group": "P-31c", "property": "Bader charges", "method": {"name": "r²SCAN+rVV10, with Bader's analysis of the density", "program": "our DFT code", "known_error": "In our tests on over 100 crystals, our DFT code's and VASP's mean charges of an element differed by 0.01 e in the median, and by about 0.3 e at most, in perchlorates, where our DFT code's match a calculation with all the electrons."}, "notes": ["A Bader charge is not an oxidation state: in a salt it's usually smaller, and in an alloy it also counts how the atoms share the space.", "Our own script averages the atoms' charges, and gives any maximum of the density on a bond between two like atoms of a non-metal or metalloid to those atoms.", "The remaining notes are on the crystal's structure and ground state.", "The gap of a halide in r²SCAN+rVV10 is typically 25 to 35% too narrow, by our tests."], "values": {"mean_charges_e": {"Rb": 0.89, "Mg": 1.74, "Sc": 2.03, "Cl": -0.78}, "mean_basin_volumes_Å3": {"Rb": 28.6, "Mg": 5.5, "Sc": 9.6, "Cl": 33.0}}, "structure": {"cell": {"a": 6.474, "c": 14.372}, "sites": [["Rb", "2b", 0, 0, 0], ["Mg", "2c", "1/3", "2/3", 0.25], ["Sc", "2d", "2/3", "1/3", 0.25], ["Cl", "12i", 0.0008, 0.3717, 0.6507]], "relaxed_in": "r²SCAN+rVV10", "starting_structure": "a calculated one from the Alexandria database"}, "ground_state": {"method": "r²SCAN+rVV10", "program": "our DFT code", "energy_above_hull_meV_per_atom": 15, "magnetic_order": "none"}, "notes_on_the_results": {"notes": ["The basins leave out 7% of the cell, where the density is under 0.001 electrons per bohr³."]}, "run_times": {"this_property": ["Our DFT code, r²SCAN+rVV10 single point with Bader charges (18 atoms, 108 k-points): 17 s on 16 vCPUs (Intel Xeon)."]}}